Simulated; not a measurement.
{"formula": "Bi2Se3", "space_group": "R-3m", "property": "pair of antisites", "of": {"defect": "Bi and Se on each other's sites", "charge": 0}, "method": {"name": "r²SCAN+rVV10 supercell, relaxed in a fixed cell", "program": "dft", "known_error": "It wasn't checked against measurement; in seven tests a larger cell changed it by up to 0.34 eV, and may change it by more where the two atoms aren't neighbours or leave their sites."}, "notes": ["Two nearby atoms of unlike elements, from among Bi and Se, were exchanged in a supercell of 60 atoms that repeats every 12.4 Å, and all atoms were relaxed in the fixed cell.", "Only the neutral defect was calculated, though in a crystal with a gap a charged one may cost less.", "An element's sites are numbered in the order in which the structure lists them.", "The values leave out spin–orbit coupling.", "The remaining notes are on the crystal's structure and ground state.", "Without spin–orbit coupling, the gap in r²SCAN+rVV10 of a compound of Pb, Bi or Po can be far wider than the real one, as it is in PbTe and Bi₂Te₃.", "With spin–orbit coupling a gap in r²SCAN+rVV10 is usually too narrow, so it needn't be nearer the real one than the gap without."], "structure": {"cell": {"a": 4.144, "c": 29.347}, "sites": [["Bi", "6c", 0, 0, 0.3992], ["Se", "3a", 0, 0, 0], ["Se", "6c", 0, 0, 0.2145]], "relaxed_in": "r²SCAN+rVV10", "starting_structure": "a measured one from the Crystallography Open Database"}, "values": {"energy_to_exchange_two_nearby_atoms_eV": 2.26}, "ground_state": {"method": "r²SCAN+rVV10", "program": "dft", "energy_above_hull_meV_per_atom": 0, "magnetic_order": "none"}, "notes_on_the_results": {"notes": ["The cheapest pair is Bi–Se2 (2.85 Å), whose exchange takes 2.26 eV.", "The mean distance to the atoms that were nearest to each site goes from 2.96 to 3.02 Å with Se on Bi's site and from 2.85 to 3.06 Å with Bi on Se2's site. The distances that shorten by 0.4 Å or more, to under 3.6 Å, are 2 Se–Se from 2.85 to 2.42 Å and 1 Bi–Se from 3.69 to 3.11 Å. One Bi atom moves by 0.6 Å.", "The crystal's gap in r²SCAN+rVV10 is 0.62 eV, and the swap leaves no level deep in it, and no free electrons or holes.", "A learned potential (PET-OMat) gave DFT its first guess, and found no other low minimum by pushing the atoms around this pair, leaving aside any in which it goes back. A further pair was relaxed only with that potential, which puts Bi–Se1 (3.08 Å) higher, though it can misrank them. The relaxation kept any symmetry that the pair has, which may be all that stops its atoms from going back."]}, "run_times": {"this_property": ["The learned potential PET-OMat, relaxations of a supercell with an antisite pair (60 atoms, 2 defect positions): 22 s on 16 vCPUs (Intel Xeon).", "r²SCAN+rVV10 relaxation in a fixed cell, 2 runs (60 atoms, 8 k-points): 7.0 min (5 steps) and 10 min (8 steps) on 16 vCPUs (AMD EPYC).", "r²SCAN+rVV10 single point, 3 runs (60 atoms): from 3.6 min (3×3×3 k-mesh) to 8.8 min (8 k-points, spin-polarised) on 16 vCPUs, summing to 17 min.", "r²SCAN+rVV10 single point, 2 runs (5 atoms): 7 s (96 k-points) and 14 s (324 k-points) on 4 vCPUs (AMD EPYC).", "Together these used 9.2 vCPU-hours.", "Its runs, timed or not, include those on the perfect crystal."]}}